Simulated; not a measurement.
{"formula": "Zr2VAg", "space_group": "P4/mmm", "property": "magnetic ordering temperature, exchange couplings and magnons", "method": {"name": "r²SCAN linear response, with a classical Monte Carlo", "program": "The DFT code and UppASD 6.0.2"}, "notes": ["The spins are turned slightly, with all the electrons free to relax, and the energy is mapped on E = −Σ J e·e over pairs of unit vectors, so a positive J favours parallel spins.", "The Curie–Weiss temperature is much rougher than an ordering temperature, and can have the wrong sign where couplings compete.", "A coupling's neighbours are the number of such pairs that an atom of its first site has, on average.", "The remaining notes are on the crystal's structure and ground state.", "r²SCAN can give a metal moments that are too large, or that the real one lacks, and can choose the wrong order."], "caution": "Some of these results are doubtful; see the notes after them.", "structure": {"cell": {"a": 3.319, "c": 7.115}, "sites": [["Zr", "2g", 0, 0, 0.2338], ["V", "1c", 0.5, 0.5, 0], ["Ag", "1d", 0.5, 0.5, 0.5]], "relaxed_in": "r²SCAN", "starting_structure": "a calculated one from the Alexandria database"}, "values": {"neel_temperature_K": 172, "mean_field_temperature_K": 266, "curie_weiss_temperature_K": 140, "model_keeps_the_order": true, "magnon_bandwidth_meV": 156, "fastest_magnon_speed_km_per_s": 21, "mean_spins_with_what_they_induce_μB": {"V": 1.69}, "chief_couplings": [{"pair": "V–V", "distance_Å": 3.32, "neighbours": 4, "spins": "parallel", "J_meV": 8.9}, {"pair": "V–V", "distance_Å": 4.69, "neighbours": 4, "spins": "parallel", "J_meV": 10.6}, {"pair": "V–V", "distance_Å": 6.64, "neighbours": 4, "spins": "parallel", "J_meV": -7.4}, {"pair": "V–V", "distance_Å": 7.12, "neighbours": 2, "spins": "opposed", "J_meV": -1.4}, {"pair": "V–V", "distance_Å": 7.85, "neighbours": 8, "spins": "opposed", "J_meV": -1.5}, {"pair": "V–V", "distance_Å": 9.39, "neighbours": 4, "spins": "parallel", "J_meV": 1.3}]}, "ground_state": {"method": "r²SCAN", "program": "dft", "energy_above_hull_meV_per_atom": null, "magnetic_order": "antiferromagnetic"}, "notes_on_the_results": {"notes": ["In this calculation it is a metal. The moment on Zr (0.13 μB) counts as induced, and not as a spin. Induced moments are by Hirshfeld's partitioning.", "All of one atom's couplings add up to: V +68.8 meV. In such a sum each counts as positive where it favours this order. The model fades them out between 12 and 24 Å, and each sum is of the faded ones, though the chief couplings are given whole. In the model, parallel spins lie 16 meV per spin above this order, with the structure held.", "In the model this order is stable against every small turn, so no spiral, canting or other order lies lower.", "Couplings that oppose this order cancel 39% of those that favour it. The Monte Carlo's figure is sensitive to errors in that share.", "The magnons are from linear spin-wave theory without anisotropy. The long waves' speed in the slowest direction couldn't be settled. The higher magnons would be broadened by the electrons' spin flips.", "The response is on a k-mesh of 648 points, with a smearing of 0.1 eV.", "A metal's distant couplings converge slowly. In our test on 142 metals of up to 16 atoms, by the force theorem, a k-mesh 1.5 times as fine, with the couplings faded out by 36 Å, changed the mean-field temperature by a median 1%. It changed those stiffnesses and magnon speeds that we would give as values by a median 3%, and one in ten by over 14%, and it reversed the order's stability against small turns in 9 of the metals.", "The remaining notes are on the crystal's structure and ground state.", "The energy above the hull isn't given, since it didn't pass our checks."]}, "run_times": {"this_property": ["r²SCAN single point (8 atoms, 98 k-points, spin-polarised, light settings): 13 s on 4 vCPUs (Intel Xeon).", "r²SCAN single point with exchange couplings (8 atoms, 648 k-points, spin-polarised): 7.6 min on 8 vCPUs (Intel Xeon).", "UppASD, classical Heisenberg Monte Carlo temperature scan with the model's ground state and spin waves (2 spins and 734 couplings per cell, supercells of some thousands of spins): 7.4 min on 2 vCPUs (AMD EPYC).", "Together these used 77 vCPU-minutes."]}}